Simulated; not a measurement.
{"series": "Ions by the loss of NH2 from M(NH2)(NMe2)2, in the gas", "what_changes": "the central atom, M", "about": "These values are gathered from the members' own records, and the series may have further members that aren't given here. A pair of members is compared in the methods that have both. The methods disagree on it if two put it in opposite orders, each by more than any stated margin, and it's otherwise too close to tell if one is within that margin. Signs are counted likewise. A percentage is null where the mean size is within the margin. Agreement between methods doesn't show that they're right.", "quantities": [{"quantity": "the threshold at 0 K of dissociative attachment, with the electron on what is lost, in eV", "methods_and_checks": ["A threshold is the least energy that an electron has to bring for the parts at rest, with no barrier or resonance calculated, and a negative one means that the step gives out energy. Single points in PySCF, in a triple-zeta basis with diffuse functions (quadruple zeta for CCSD(T)), on ωB97X-D3(BJ) structures, with a shared spin–orbit shift and, unless the value is vertical, zero-point energy. A member may never have been made. Each ion has the lowest form that any start reached. Other isomers weren't searched for, and may lie lower. Thresholds of attachment aren't checked against measurements."], "members": [{"member": "e⁻ + Y(NH2)(NMe2)2 → Y(NMe2)2 + NH2⁻", "ωB97M-V": 3.55, "PBE0-D3(BJ)": 3.45, "r²SCAN-D4": 3.4, "B2GP-PLYP-D3(BJ)": 3.47, "CCSD(T)": 3.42}, {"member": "e⁻ + La(NH2)(NMe2)2 → La(NMe2)2 + NH2⁻", "ωB97M-V": 3.39, "PBE0-D3(BJ)": 3.3, "r²SCAN-D4": 3.24, "B2GP-PLYP-D3(BJ)": 3.28, "CCSD(T)": 3.19}, {"member": "e⁻ + Ti(NH2)(NMe2)2 → Ti(NMe2)2 + NH2⁻", "ωB97M-V": 3.46, "PBE0-D3(BJ)": 3.44, "r²SCAN-D4": 3.44, "B2GP-PLYP-D3(BJ)": 3.49}, {"member": "e⁻ + Zr(NH2)(NMe2)2 → Zr(NMe2)2 + NH2⁻", "note": "The methods disagree on the spin of Zr(NMe2)2: the triplet is lower in r²SCAN-D4, by up to 0.03 eV. The relaxed Zr(NMe2)2 is taken as the singlet in every method. In ωB97M-V, Zr(NMe2)2 is a mixture of spins (⟨S²⟩ is 0.52, against 0.00 for a pure singlet), and no energy is corrected for that.", "ωB97M-V": 3.76, "PBE0-D3(BJ)": 3.84, "r²SCAN-D4": 3.78, "B2GP-PLYP-D3(BJ)": 3.86}, {"member": "e⁻ + Hf(NH2)(NMe2)2 → Hf(NMe2)2 + NH2⁻", "ωB97M-V": 3.54, "PBE0-D3(BJ)": 3.79, "r²SCAN-D4": 3.99, "B2GP-PLYP-D3(BJ)": 3.62}, {"member": "e⁻ + Si(NH2)(NMe2)2 → Si(NMe2)2 + NH2⁻", "ωB97M-V": 1.73, "PBE0-D3(BJ)": 2.04, "r²SCAN-D4": 2.06, "B2GP-PLYP-D3(BJ)": 1.85, "CCSD(T)": 1.73}], "agreement": {"margin": 0.05, "all methods": {"on_each_member's_sign": {"agree": 6, "disagree": 0}, "on_each_pair's_order": {"agree": 12, "disagree": 1, "too_close_to_tell": 2}}, "PBE0-D3(BJ) against ωB97M-V": {"on_each_member's_sign": {"agree": 6, "disagree": 0}, "on_each_pair's_order": {"agree": 12, "disagree": 0, "too_close_to_tell": 3}, "mean_difference": 0.0717, "mean_absolute_difference_as_percent_of_the_mean_size": 4.4, "mean_absolute_difference_in_changes_between_members_as_percent_of_their_mean_size": 29.6}, "r²SCAN-D4 against ωB97M-V": {"on_each_member's_sign": {"agree": 6, "disagree": 0}, "on_each_pair's_order": {"agree": 12, "disagree": 1, "too_close_to_tell": 2}, "mean_difference": 0.08, "mean_absolute_difference_as_percent_of_the_mean_size": 5.8, "mean_absolute_difference_in_changes_between_members_as_percent_of_their_mean_size": 41.8}, "B2GP-PLYP-D3(BJ) against ωB97M-V": {"on_each_member's_sign": {"agree": 6, "disagree": 0}, "on_each_pair's_order": {"agree": 13, "disagree": 0, "too_close_to_tell": 2}, "mean_difference": 0.0233, "mean_absolute_difference_as_percent_of_the_mean_size": 2.7, "mean_absolute_difference_in_changes_between_members_as_percent_of_their_mean_size": 16.2}, "CCSD(T) against ωB97M-V": {"on_each_member's_sign": {"agree": 3, "disagree": 0}, "on_each_pair's_order": {"agree": 3, "disagree": 0}, "mean_difference": -0.11, "mean_absolute_difference_as_percent_of_the_mean_size": 3.8, "mean_absolute_difference_in_changes_between_members_as_percent_of_their_mean_size": 11.0}}}, {"quantity": "the threshold at 0 K of dissociative ionisation, in eV", "methods_and_checks": ["A threshold is the least energy that an electron has to bring for the parts at rest, with no barrier or resonance calculated, and a negative one means that the step gives out energy. Single points in PySCF, in a triple-zeta basis with diffuse functions (quadruple zeta for CCSD(T)), on ωB97X-D3(BJ) structures, with a shared spin–orbit shift and, unless the value is vertical, zero-point energy. A member may never have been made. Each ion has the lowest form that any start reached. Other isomers weren't searched for, and may lie lower. The check that follows covers only the members that are marked as within it. On 16 measured thresholds of dissociative ionisation (of halomethanes, three hydrides and three carbonyls), ωB97M-V is off by a mean of 0.25 eV (2.1%), which passes the limit of 3% that was set beforehand, as do its trends."], "members": [{"member": "e⁻ + Y(NH2)(NMe2)2 → Y(NMe2)2⁺ + NH2 + 2 e⁻", "ωB97M-V": 9.34, "PBE0-D3(BJ)": 9.16, "r²SCAN-D4": 9.06, "B2GP-PLYP-D3(BJ)": 9.28, "CCSD(T)": 9.37}, {"member": "e⁻ + La(NH2)(NMe2)2 → La(NMe2)2⁺ + NH2 + 2 e⁻", "ωB97M-V": 8.6, "PBE0-D3(BJ)": 8.46, "r²SCAN-D4": 8.37, "B2GP-PLYP-D3(BJ)": 8.55, "CCSD(T)": 8.55}, {"member": "e⁻ + Ti(NH2)(NMe2)2 → Ti(NMe2)2⁺ + NH2 + 2 e⁻", "ωB97M-V": 9.83, "PBE0-D3(BJ)": 9.71, "r²SCAN-D4": 9.74, "B2GP-PLYP-D3(BJ)": 9.79}, {"member": "e⁻ + Zr(NH2)(NMe2)2 → Zr(NMe2)2⁺ + NH2 + 2 e⁻", "ωB97M-V": 9.92, "PBE0-D3(BJ)": 9.79, "r²SCAN-D4": 9.74, "B2GP-PLYP-D3(BJ)": 9.83}, {"member": "e⁻ + Hf(NH2)(NMe2)2 → Hf(NMe2)2⁺ + NH2 + 2 e⁻", "ωB97M-V": 10.08, "PBE0-D3(BJ)": 9.94, "r²SCAN-D4": 9.96, "B2GP-PLYP-D3(BJ)": 9.98}, {"member": "e⁻ + Si(NH2)(NMe2)2 → Si(NMe2)2⁺ + NH2 + 2 e⁻", "ωB97M-V": 9.95, "PBE0-D3(BJ)": 9.92, "r²SCAN-D4": 9.82, "B2GP-PLYP-D3(BJ)": 9.87, "CCSD(T)": 9.98}], "agreement": {"margin": 0.05, "all methods": {"on_each_member's_sign": {"agree": 6, "disagree": 0}, "on_each_pair's_order": {"agree": 12, "disagree": 0, "too_close_to_tell": 3}}, "PBE0-D3(BJ) against ωB97M-V": {"on_each_member's_sign": {"agree": 6, "disagree": 0}, "on_each_pair's_order": {"agree": 13, "disagree": 0, "too_close_to_tell": 2}, "mean_difference": -0.123, "mean_absolute_difference_as_percent_of_the_mean_size": 1.3, "mean_absolute_difference_in_changes_between_members_as_percent_of_their_mean_size": 8.8}, "r²SCAN-D4 against ωB97M-V": {"on_each_member's_sign": {"agree": 6, "disagree": 0}, "on_each_pair's_order": {"agree": 13, "disagree": 0, "too_close_to_tell": 2}, "mean_difference": -0.172, "mean_absolute_difference_as_percent_of_the_mean_size": 1.8, "mean_absolute_difference_in_changes_between_members_as_percent_of_their_mean_size": 14.3}, "B2GP-PLYP-D3(BJ) against ωB97M-V": {"on_each_member's_sign": {"agree": 6, "disagree": 0}, "on_each_pair's_order": {"agree": 13, "disagree": 0, "too_close_to_tell": 2}, "mean_difference": -0.07, "mean_absolute_difference_as_percent_of_the_mean_size": 0.7, "mean_absolute_difference_in_changes_between_members_as_percent_of_their_mean_size": 4.7}, "CCSD(T) against ωB97M-V": {"on_each_member's_sign": {"agree": 3, "disagree": 0}, "on_each_pair's_order": {"agree": 3, "disagree": 0}, "mean_difference": 0.00333, "mean_absolute_difference_as_percent_of_the_mean_size": 0.4, "mean_absolute_difference_in_changes_between_members_as_percent_of_their_mean_size": 5.9}}}, {"quantity": "the threshold at 0 K of dissociative attachment, with the electron on what remains, in eV", "methods_and_checks": ["A threshold is the least energy that an electron has to bring for the parts at rest, with no barrier or resonance calculated, and a negative one means that the step gives out energy. Single points in PySCF, in a triple-zeta basis with diffuse functions (quadruple zeta for CCSD(T)), on ωB97X-D3(BJ) structures, with a shared spin–orbit shift and, unless the value is vertical, zero-point energy. A member may never have been made. Each ion has the lowest form that any start reached. Other isomers weren't searched for, and may lie lower. Thresholds of attachment aren't checked against measurements."], "members": [{"member": "e⁻ + Y(NH2)(NMe2)2 → Y(NMe2)2⁻ + NH2", "ωB97M-V": 3.46, "PBE0-D3(BJ)": 3.37, "r²SCAN-D4": 3.35, "B2GP-PLYP-D3(BJ)": 3.42, "CCSD(T)": 3.23}, {"member": "e⁻ + La(NH2)(NMe2)2 → La(NMe2)2⁻ + NH2", "ωB97M-V": 3.47, "PBE0-D3(BJ)": 3.33, "r²SCAN-D4": 3.33, "B2GP-PLYP-D3(BJ)": 3.36, "CCSD(T)": 3.17}, {"member": "e⁻ + Ti(NH2)(NMe2)2 → Ti(NMe2)2⁻ + NH2", "note": "In the reference determinant of B2GP-PLYP-D3(BJ), Ti(NMe2)2⁻ is a mixture of spins (⟨S²⟩ is 1.41, against 0.75 for a pure doublet), which makes B2GP-PLYP-D3(BJ) less sure.", "ωB97M-V": 3.74, "PBE0-D3(BJ)": 3.73, "r²SCAN-D4": 3.78, "B2GP-PLYP-D3(BJ)": 3.96}, {"member": "e⁻ + Zr(NH2)(NMe2)2 → Zr(NMe2)2⁻ + NH2", "note": "In the reference determinant of B2GP-PLYP-D3(BJ), Zr(NMe2)2⁻ is a mixture of spins (⟨S²⟩ is 0.98, against 0.75 for a pure doublet), which makes B2GP-PLYP-D3(BJ) less sure.", "ωB97M-V": 4.08, "PBE0-D3(BJ)": 4.06, "r²SCAN-D4": 4.0, "B2GP-PLYP-D3(BJ)": 4.18}, {"member": "e⁻ + Hf(NH2)(NMe2)2 → Hf(NMe2)2⁻ + NH2", "ωB97M-V": 4.3, "PBE0-D3(BJ)": 4.24, "r²SCAN-D4": 4.27, "B2GP-PLYP-D3(BJ)": 4.32}], "agreement": {"margin": 0.05, "all methods": {"on_each_member's_sign": {"agree": 5, "disagree": 0}, "on_each_pair's_order": {"agree": 9, "disagree": 0, "too_close_to_tell": 1}}, "PBE0-D3(BJ) against ωB97M-V": {"on_each_member's_sign": {"agree": 5, "disagree": 0}, "on_each_pair's_order": {"agree": 9, "disagree": 0, "too_close_to_tell": 1}, "mean_difference": -0.064, "mean_absolute_difference_as_percent_of_the_mean_size": 1.7, "mean_absolute_difference_in_changes_between_members_as_percent_of_their_mean_size": 14.4}, "r²SCAN-D4 against ωB97M-V": {"on_each_member's_sign": {"agree": 5, "disagree": 0}, "on_each_pair's_order": {"agree": 9, "disagree": 0, "too_close_to_tell": 1}, "mean_difference": -0.064, "mean_absolute_difference_as_percent_of_the_mean_size": 2.1, "mean_absolute_difference_in_changes_between_members_as_percent_of_their_mean_size": 19.2}, "B2GP-PLYP-D3(BJ) against ωB97M-V": {"on_each_member's_sign": {"agree": 5, "disagree": 0}, "on_each_pair's_order": {"agree": 9, "disagree": 0, "too_close_to_tell": 1}, "mean_difference": 0.038, "mean_absolute_difference_as_percent_of_the_mean_size": 2.6, "mean_absolute_difference_in_changes_between_members_as_percent_of_their_mean_size": 34.9}, "CCSD(T) against ωB97M-V": {"on_each_member's_sign": {"agree": 2, "disagree": 0}, "on_each_pair's_order": {"agree": 0, "disagree": 0, "too_close_to_tell": 1}, "mean_difference": -0.265, "mean_absolute_difference_as_percent_of_the_mean_size": 7.6, "mean_absolute_difference_in_changes_between_members_as_percent_of_their_mean_size": null}}}]}